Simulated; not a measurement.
{"formula": "BiCoSeO6", "space_group": "P-31c", "property": "spin–orbit splittings at the band edges", "method": {"name": "r²SCAN with spin–orbit coupling", "program": "dft", "known_error": "In our tests on 11 semiconductors with no atom heavier than tellurium, r²SCAN's split-off energies were typically 5% under the measured ones (in Carrier and Wei, arXiv:cond-mat/0403409), while its gaps are usually too narrow, and its spin splittings have had only one test against measurement (Sakano et al., arXiv:1205.3005)."}, "notes": ["The bands, and so the gap, were made self-consistent with spin–orbit coupling, with no atom moved.", "The crystal has an inversion, which with time reversal keeps every level twofold, so no band's spins are split.", "The remaining notes are on the crystal's structure and ground state.", "In a compound of low-spin Fe, Co or Ni without moments, the gap in r²SCAN+U can be too wide as well as too narrow.", "With spin–orbit coupling a gap in r²SCAN+U is usually too narrow, so it needn't be nearer the real one than the gap without."], "values": {"r²SCAN_gap_without_the_coupling_eV": 1.65, "r²SCAN_gap_with_the_coupling_eV": 1.48, "valence_top_at": "M", "conduction_bottom_at": "M", "valence_spin_splitting_meV": 0, "valence_spin_splitting_coefficient_α_eV_Å": 0, "conduction_spin_splitting_meV": 0, "conduction_spin_splitting_coefficient_α_eV_Å": 0}, "structure": {"cell": {"a": 4.902, "c": 10.017}, "sites": [["Bi", "2b", 0, 0, 0], ["Co", "2c", "1/3", "2/3", 0.25], ["Se", "2d", "2/3", "1/3", 0.25], ["O", "12i", 0.0131, 0.3821, 0.6477]], "relaxed_in": "r²SCAN+U (U = 2.3 eV on Co)", "starting_structure": "a guess, made by putting other elements into another crystal's structure, and relaxing or resizing it with learned potentials"}, "ground_state": {"method": "r²SCAN+U", "program": "dft", "energy_above_hull_meV_per_atom": 38, "magnetic_order": "none"}, "notes_on_the_results": {"notes": ["Without the coupling, the conduction edge at M has three levels within 870 meV. With it, the second pair of levels there lies 626 meV higher than the first, and the third 1.01 eV higher. The closest fit to one threefold level has a split-off energy of 449 meV. That doesn't count as a value, since levels so far apart may be unrelated, and fit by chance.", "Without the coupling, the valence edge isn't a threefold level that lies clear of the other bands, so it gets no split-off energy."]}, "run_times": {"this_property": ["r²SCAN single point, 2 runs (18 atoms): 8 s (48 k-points) and 18 s (256 k-points) on 4 vCPUs (AMD EPYC).", "r²SCAN single point with band energies, 3 runs (18 atoms, 48 k-points): from 13 s (bands at 32 k-points) to 19 s (bands at 53 k-points) on 4 vCPUs (AMD EPYC), summing to 45 s.", "r²SCAN+SOC single point with band energies (18 atoms, 48 k-points, with a search for the band edges over many further k-points): 15 s on 16 vCPUs (AMD EPYC).", "Together these used 8.7 vCPU-minutes."]}}